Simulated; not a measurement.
{"formula": "TlReCl6", "space_group": "R-3", "property": "plasma frequency and Fermi velocity", "method": {"name": "r²SCAN+rVV10", "program": "The DFT code and BoltzTraP2 26.3.1", "known_error": "In our tests on 28 metals, its plasma frequencies missed the measured ones by 13% in the median and were mostly too high, most of all in the magnets Fe and FeSn, at 1.7 and 2.6 times the measured."}, "notes": ["BoltzTraP2 interpolated the bands from 478 irreducible k-points. The sums over the Fermi surface are at 300 K, without spin–orbit coupling. The plasma frequency is Drude's, unscreened. All electrons are taken to have one mean free path λ, which isn't calculated. Correlations that make electrons heavier are left out.", "These are the figures of the magnetic order that is given, and can change much with that order.", "The remaining notes are on the crystal's structure and ground state.", "Without a U, r²SCAN+rVV10 can turn an insulating oxide or halide with moments into a metal.", "The magnetic orders were compared without spin–orbit coupling, which is strong on Re, and can change which is lowest.", "r²SCAN+rVV10 can give a metal moments that are too large, or that the real one lacks, and can choose the wrong order."], "caution": "The crystal's structure or ground state is in some doubt; see the notes after the results.", "values": {"plasma_frequency_eV": 1.1, "rms_fermi_velocity_1e5_m_per_s": 1.41, "resistivity_times_mean_free_path_1e-16_ohm_m2": 60.7, "lowest_plasma_frequency_eV": 0.99, "highest_plasma_frequency_eV": 1.28, "resistivity_times_mean_free_path_along_best_axis_1e-16_ohm_m2": 45.7, "resistivity_times_mean_free_path_along_worst_axis_1e-16_ohm_m2": 72.6, "spin_polarisation_of_current_percent": 100}, "structure": {"cell": {"a": 9.135, "c": 8.219}, "sites": [["Tl", "3a", 0, 0, 0], ["Re", "3b", 0, 0, 0.5], ["Cl", "18f", 0.0529, 0.2267, 0.6649]], "relaxed_in": "r²SCAN+rVV10", "starting_structure": "a calculated one, made by putting other elements into a structure from the Materials Project or the Crystallography Open Database and relaxing it with the learned potential PET-OMat"}, "ground_state": {"method": "r²SCAN+rVV10", "program": "dft", "energy_above_hull_meV_per_atom": 9, "magnetic_order": "ferromagnetic"}, "notes_on_the_results": {"notes": ["The plasma frequency is 0.99 eV in the ab plane and 1.28 along c, with a root mean square of 1.10.", "The resistivity times λ is 72.6 × 10⁻¹⁶ Ω m² in the ab plane and 45.7 along c, with a harmonic mean of 60.7.", "The mean plasma frequency is 1.10 eV for the majority spin and 0.00 eV for the minority spin, which add in squares. In these sums the two spins have 0.58 and 0.00 states per eV and atom. With one relaxation time, the current's spin polarisation is 100%, in favour of the majority spin.", "The remaining notes are on the crystal's structure and ground state.", "The crystal's strongest bonds, judged by their lengths, formed chains before its relaxation, and now form a three-dimensional network.", "The Re ions lie on a symmetry axis and, by a rough count from the net moment, may have their d level partly filled. Uniform strains that split it led to no clearly lower state, but no run started from a Jahn–Teller distortion that alternates from ion to ion. So r²SCAN+rVV10 could have missed a gap that needs such a distortion, or an order of the orbitals or charges.", "Spin–orbit coupling takes the ground state's density of states at the Fermi level from 0.58 to 0.45 per eV per atom."]}, "run_times": {"this_property": ["r²SCAN+rVV10 single point with band energies, 5 runs (8 atoms, 1,024 k-points, spin-polarised): from 16 s (bands at 320 k-points) to 54 s (bands at 478 k-points) on 16 vCPUs, summing to 2.6 min.", "BoltzTraP2, band interpolation and Boltzmann transport, 3 runs (8 atoms, 3 bands): from 3 s (64 irreducible k-points) to 3 s (478 irreducible k-points) on 4 vCPUs (AMD EPYC), summing to 9 s.", "Together these used 42 vCPU-minutes."]}}